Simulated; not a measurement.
{"film": "amorphous HfAl₂O₅", "gas": "H₂", "bond": "Hf–O", "reaction": "Hf–O + H₂ → Hf–H + H–O", "method": "Plane-wave PAW DFT in VASP 6.6.1, at Γ, in fixed periodic cells with one molecule and no spin. The learned potential PET-MAD, with D3(BJ), proposed paths from each bond's roomiest sides, chose the bonds that DFT repeats, and chose the optimiser's steps. r²SCAN+rVV10 converged every minimum and saddle on its own forces at 400 eV, and relaxed down both sides of each saddle. Vibrations, and the energies that an outcome or a doubt quotes, are also at those settings. The other energies are single points at those structures, at 600 eV and with harder PAW datasets for most non-metals, in r²SCAN+rVV10, r²SCAN, rev-vdW-DF2 and PBE0-D3(BJ), of which the last three may prefer other structures. The top and the products were also tried as a triplet and with opposed spins, in r²SCAN+rVV10.", "cells": "The film is modelled by 6 periodic cells, with no surface, which were chosen from 8 for a low energy and a wide gap. First the learned potential PET-MAD-S 1.6 quenched them from the melt at a median of about 70 K/ps, with springs to keep hot anions from pairing. r²SCAN, in an earlier build of our DFT code, then aged each by keeping whichever of over 100 local disturbances lowered it, and r²SCAN+rVV10 relaxed it to zero stress. This record uses 3 of them, with their atoms relaxed again in VASP.", "atoms_in_a_cell": {"Al": 28, "Hf": 14, "O": 70}, "check_against_measurements": "These reactions missed our check against the literature, which is thin, and covers only H₂O and H₂ at Si–O, Ge–O, Si–Si and Si–N. With zero-point energies, r²SCAN+rVV10's lowest energies of reaction were 0.5 to 1.6 eV under four measured enthalpies, in silica, a sodium silicate and amorphous silicon, with one sign right. That mean error of 1.1 eV, or 530% of their size, misses both our first mark of 35% and the looser 0.3 eV that replaced it. Looking afterwards, we found each measured value between our lowest and typical ones, so these quickly made cells' most strained bonds are probably weaker than those that such measurements see. Only two of three measured orders were right, as H₂ came out harder to free from silicon than from its nitride. Two barriers met their mark of 25% on average, which says little: H₂'s release from silicon was 36% too high, and SiO₂'s typical barrier for H₂O matched a value that a model only extrapolates from the growth of cracks.", "known_errors": "In 14 such reactions of small molecules, all four functionals put the top too low against CCSD(T), by 0.16 to 0.23 eV on average (12 to 18%). So their agreement doesn't bound the error, and a rate may be 10³ to 10⁴ times too high at 25 °C, though tunnelling would raise the true one. Their energies of reaction were 0.03 to 0.05 eV off (4 to 8%). At 26 bonds in films, none of them a sulphide or selenide, our second DFT code agreed in r²SCAN+rVV10 to about 0.01 eV (1 to 2%). So did a 2×2×2 mesh, but for In₂O₃ and silicon's Si–Si, where it was 0.05 to 0.08 eV higher (3 to 13%). The search can miss the molecule's lowest pose near a bond, which leaves a barrier too low. The rest is by the learned potential. In a cell twice as wide, tops moved by 0.05 eV on average (3%) and products by 0.08 eV (13%), mostly down. The choice of random bonds leaves a typical value unsure by about 0.2 eV (11% of a top, and 27% of an energy of reaction), and a lowest value depends on these cells' few most strained bonds. The search is less sure in a film with a metal. In three of six such cases, twice the effort found a top or products 0.3 to 0.4 eV lower (about half the lowest values' mean size). It moved medians by up to 0.4 eV (45% of their mean size) for H₂O, and by up to 1.9 eV (160%) for HBr in Al₂O₃, so a large molecule's typical values in a dense film mean little.", "definitions": "The molecule H–Y splits across one of the film's bonds M–X, to give M–Y and X–H. Here M is Hf, X is O, and Y is the molecule's other H. At a metal, Y usually ends among several cations, of which M is only one and needn't be the nearest, so a film's different bonds can give much the same products. Energies over the free gas include the strain of making room in a cell of fixed volume, which a surface would spare, and which can outweigh the bonds' own energies in a dense film or for a large molecule. The molecule reacts alone, inside the film. A second molecule, a surface, a charge or a radical can lower the barrier greatly. Other reactions, as where H goes to an atom that isn't bonded to M, weren't searched, and may be easier or end lower. These products too may lie lower once they have moved further apart. The top is the path's highest saddle, and the barrier counts from the lowest minimum found before it, which is usually the intact molecule near the bond or bound to M. Its way through the film to that minimum isn't included, and may be the slower step. The potential also proposed other forms of the molecule and of the products near the path's two ends, and the ways between those and the path weren't followed. The energy of reaction is that of the products' lowest form found. Where the film relaxed lower once the gas was taken away, energies count from that. Rates are for one bond, by harmonic transition-state theory, with no tunnelling or back reaction. Only the molecule, M, X and X's own H vibrate, none more softly than 60 cm⁻¹. A prefactor goes with the barrier as given, and so holds the zero-point term. The rate at 1 bar is the rate once there times the chance that a molecule is there, in equilibrium with an ideal gas, and free energies have each gas at 1 bar. The film needn't last at these temperatures.", "search": "The cells have 273 such bonds. The potential searched 24 at random, and 24 more whose tops or products were their cell's lowest in a quicker look at the rest. At the random ones it found a saddle at 18, products that didn't last at 5 and no path at 1. Those counts aren't DFT's.", "summary_eV": {"the lowest top over the free gas": {"r²SCAN+rVV10": 1.3, "r²SCAN": 1.43, "rev-vdW-DF2": 1.34, "PBE0-D3(BJ)": 1.19, "note": "M and X stay bonded."}, "the barrier at the bond with the lowest top": {"r²SCAN+rVV10": 0.53, "r²SCAN": 0.54, "rev-vdW-DF2": 0.41, "PBE0-D3(BJ)": 0.54, "note": "M and X stay bonded."}, "the lowest energy of reaction": {"r²SCAN+rVV10": 0.52, "r²SCAN": 0.64, "rev-vdW-DF2": 0.74, "PBE0-D3(BJ)": 0.25, "note": "M and X stay bonded."}, "a typical top over the free gas": {"r²SCAN+rVV10": 2.39, "r²SCAN": 2.5, "rev-vdW-DF2": 2.49, "PBE0-D3(BJ)": 2.23, "note": "It's over 3 bonds. M and X stay bonded at 3 of them."}, "a typical barrier": {"note": "None is given at a metal, where it would mostly measure dragging a bound molecule from another cation to a crowded bond."}, "a typical energy of reaction": {"r²SCAN+rVV10": 1.93, "r²SCAN": 2.05, "rev-vdW-DF2": 2.04, "PBE0-D3(BJ)": 1.73, "note": "It's over 3 bonds. M and X stay bonded at 3 of them."}}, "methods_agree_on": {"the sign of the lowest energy of reaction": true, "the sign of a typical energy of reaction": true, "the order of the bonds' tops": true, "the order of their energies of reaction": true}, "bonds": [{"cell": 1, "atoms_M_and_X": [29, 99], "chosen_for": "being typical", "outcome": "The path has one saddle. The barrier counts from another minimum of the molecule's, which lies 1.62 eV under the path's start. M and X stay bonded in the products.", "over_the_free_gas_and_the_bare_film_eV": {"before the top": {"r²SCAN+rVV10": 0.91, "r²SCAN": 1.06, "rev-vdW-DF2": 0.84, "PBE0-D3(BJ)": 0.87}, "top": {"r²SCAN+rVV10": 2.55, "r²SCAN": 2.66, "rev-vdW-DF2": 2.59, "PBE0-D3(BJ)": 2.45}, "products": {"r²SCAN+rVV10": 2.23, "r²SCAN": 2.36, "rev-vdW-DF2": 2.24, "PBE0-D3(BJ)": 2.07}}, "barrier_eV": {"r²SCAN+rVV10": 1.64, "r²SCAN": 1.61, "rev-vdW-DF2": 1.75, "PBE0-D3(BJ)": 1.58}, "r²SCAN+rVV10": {"zero-point_energies_to_add_eV": {"before the top": 0.2, "top": 0.19, "products": 0.27}, "top's_imaginary_wavenumber_with_the_rest_of_the_film_held_per_cm": 105, "bare_film": {"M's_neighbours_Å": "O 2.06, O 2.09, O 2.11, O 2.12, O 2.24, O 2.25, O 2.37", "X's_neighbours_Å": "Al 1.79, Al 1.81, Hf 2.11", "angles_at_X_from_M_degrees": [100, 101], "distances_Å": {"M–X": 2.11}, "Bader_charges": {"M": 2.63, "X": -1.53}, "gap_at_Γ_eV": {"r²SCAN+rVV10": 4.63, "PBE0-D3(BJ)": 6.57}}, "before the top": {"distances_Å": {"M–X": 2.12, "M–Y": 3.37, "Y–H": 0.75, "X–H": 2.71}, "Bader_charges": {"M": 2.63, "X": -1.54, "Y": 0.0, "H": -0.04}, "Y's_neighbours_Å": "H 0.75", "other_bonds_changed": {"made": {"Al–O": 2}, "parted": {"Al–O": 1}}, "gap_at_Γ_eV": {"r²SCAN+rVV10": 4.43, "PBE0-D3(BJ)": 6.38}}, "top": {"distances_Å": {"M–X": 2.35, "M–Y": 2.13, "Y–H": 0.88, "X–H": 1.33}, "Bader_charges": {"M": 2.6, "X": -1.48, "Y": -0.44, "H": 0.34}, "other_bonds_changed": {"made": {"Al–H(Y)": 1, "Al–O": 1}, "parted": {"Al–O": 1}}, "gap_at_Γ_eV": {"r²SCAN+rVV10": 4.02, "PBE0-D3(BJ)": 5.93}}, "products": {"distances_Å": {"M–X": 2.41, "M–Y": 1.95, "Y–H": 1.86, "X–H": 0.98}, "Bader_charges": {"M": 2.57, "X": -1.46, "Y": -0.66, "H": 0.62}, "Y's_neighbours_Å": "Al 1.82, Hf 1.95", "other_bonds_changed": {"made": {"Al–H(Y)": 1, "Al–O": 1}, "parted": {"Al–O": 1, "Hf(M)–O": 1}}, "gap_at_Γ_eV": {"r²SCAN+rVV10": 3.93, "PBE0-D3(BJ)": 5.76}}, "atoms_about_M_at_the_top_Å": "Hf(M) 0.00 0.00 0.00; O -1.77 0.62 0.77; O 0.97 0.15 1.81; O -0.31 -1.89 0.85; H(Y) 1.50 0.16 -1.51; H(H) 1.74 0.82 -0.97; O -1.04 -1.27 -1.45; O -0.45 1.62 -1.40; O(X) 1.62 1.70 0.02; O 1.62 -1.89 -1.06; Al 0.48 2.96 -0.56; Al 2.47 1.16 1.55; Al 0.28 -2.19 -2.24; Al 0.01 1.44 -3.14; O 3.51 -0.14 0.14; Al 3.14 -0.74 -1.63; O -0.01 3.49 1.03; O 1.68 1.07 -3.37; O 0.71 -1.49 -3.75; O 2.20 2.71 2.52; O 4.00 0.86 -2.05; O 1.37 4.13 -1.53; Al 4.46 1.34 -0.38; O 3.19 -1.37 -3.32; Al 2.12 -0.39 -4.35; O 4.00 3.05 -0.43", "rates": {"25 °C": {"log10_prefactor_per_s": 12.8, "log10_rate_once_there_per_s": -15.0, "log10_rate_at_1_bar_per_s": -38.8, "its_range_over_the_methods": [-40.8, -37.2], "free_energy_of_reaction_eV": 2.81}, "400 °C": {"log10_prefactor_per_s": 12.6, "log10_rate_once_there_per_s": 0.3, "log10_rate_at_1_bar_per_s": -13.8, "its_range_over_the_methods": [-14.7, -13.1], "free_energy_of_reaction_eV": 3.31}, "900 °C": {"log10_prefactor_per_s": 12.4, "log10_rate_once_there_per_s": 5.4, "log10_rate_at_1_bar_per_s": -5.4, "its_range_over_the_methods": [-5.9, -5.0], "free_energy_of_reaction_eV": 4.0}}}}, {"cell": 1, "atoms_M_and_X": [39, 47], "chosen_for": "a low top", "outcome": "The path has one saddle. With the rest of the film held, the reacting atoms have no unstable vibration at the top, so their softest stands in for it, and any rate is rougher. M and X stay bonded in the products.", "over_the_free_gas_and_the_bare_film_eV": {"before the top": {"r²SCAN+rVV10": 0.54, "r²SCAN": 0.67, "rev-vdW-DF2": 0.62, "PBE0-D3(BJ)": 0.49}, "top": {"r²SCAN+rVV10": 1.39, "r²SCAN": 1.52, "rev-vdW-DF2": 1.48, "PBE0-D3(BJ)": 1.28}, "products": {"r²SCAN+rVV10": 1.15, "r²SCAN": 1.29, "rev-vdW-DF2": 1.24, "PBE0-D3(BJ)": 1.0}}, "barrier_eV": {"r²SCAN+rVV10": 0.85, "r²SCAN": 0.85, "rev-vdW-DF2": 0.86, "PBE0-D3(BJ)": 0.78}, "r²SCAN+rVV10": {"zero-point_energies_to_add_eV": {"before the top": 0.18, "top": 0.17, "products": 0.24}, "bare_film": {"M's_neighbours_Å": "O 1.93, O 2.00, O 2.11, O 2.12, O 2.28, O 2.43, O 2.58", "X's_neighbours_Å": "Hf 1.93, Hf 1.97", "angles_at_X_from_M_degrees": [150], "distances_Å": {"M–X": 1.93}, "Bader_charges": {"M": 2.61, "X": -1.25}, "gap_at_Γ_eV": {"r²SCAN+rVV10": 4.63, "PBE0-D3(BJ)": 6.57}}, "before the top": {"distances_Å": {"M–X": 1.94, "M–Y": 2.37, "Y–H": 0.75, "X–H": 2.08}, "Bader_charges": {"M": 2.61, "X": -1.24, "Y": 0.01, "H": -0.02}, "Y's_neighbours_Å": "H 0.75, Hf 2.37", "gap_at_Γ_eV": {"r²SCAN+rVV10": 4.58, "PBE0-D3(BJ)": 6.53}}, "top": {"distances_Å": {"M–X": 2.11, "M–Y": 1.93, "Y–H": 1.24, "X–H": 1.07}, "Bader_charges": {"M": 2.55, "X": -1.26, "Y": -0.49, "H": 0.51}, "gap_at_Γ_eV": {"r²SCAN+rVV10": 4.2, "PBE0-D3(BJ)": 5.92}}, "products": {"distances_Å": {"M–X": 2.11, "M–Y": 1.84, "Y–H": 2.95, "X–H": 0.99}, "Bader_charges": {"M": 2.52, "X": -1.34, "Y": -0.51, "H": 0.66}, "Y's_neighbours_Å": "Hf 1.84", "gap_at_Γ_eV": {"r²SCAN+rVV10": 3.69, "PBE0-D3(BJ)": 5.4}}, "atoms_about_M_at_the_top_Å": "Hf(M) 0.00 0.00 0.00; H(Y) 0.23 -1.78 0.71; O 1.44 1.18 0.76; H(H) 1.18 -1.70 -0.08; O -1.48 1.48 0.20; O(X) 1.52 -1.14 -0.92; O -0.29 0.04 2.10; O -1.24 -0.31 -1.98; O -2.19 -0.89 0.52; O 0.32 1.90 -1.71; Al 0.80 -1.11 3.12; O -0.15 -3.04 -2.20; O -0.81 -2.22 3.05; O 2.20 -2.09 2.51; Hf 1.91 -2.61 -2.28; O -1.62 -3.70 0.26; O 1.87 -1.00 -3.57; O 0.62 -4.44 1.62; O 2.40 -4.13 -1.12", "rates": {"25 °C": {"log10_prefactor_per_s": 12.7, "log10_rate_once_there_per_s": -1.6, "log10_rate_at_1_bar_per_s": -18.9, "its_range_over_the_methods": [-21.1, -17.0], "free_energy_of_reaction_eV": 1.69}, "400 °C": {"log10_prefactor_per_s": 12.5, "log10_rate_once_there_per_s": 6.2, "log10_rate_at_1_bar_per_s": -5.0, "its_range_over_the_methods": [-6.0, -4.2], "free_energy_of_reaction_eV": 2.2}, "900 °C": {"log10_prefactor_per_s": 12.3, "log10_rate_once_there_per_s": 8.7, "log10_rate_at_1_bar_per_s": -0.3, "its_range_over_the_methods": [-0.9, 0.2], "free_energy_of_reaction_eV": 2.88}}}}, {"cell": 1, "atoms_M_and_X": [39, 75], "chosen_for": "being typical", "outcome": "The path has one saddle. The molecule rests on another atom than M, and the barrier includes its move from there, where it may split more easily. M and X stay bonded in the products.", "over_the_free_gas_and_the_bare_film_eV": {"before the top": {"r²SCAN+rVV10": 0.76, "r²SCAN": 0.88, "rev-vdW-DF2": 0.89, "PBE0-D3(BJ)": 0.64}, "top": {"r²SCAN+rVV10": 2.22, "r²SCAN": 2.33, "rev-vdW-DF2": 2.32, "PBE0-D3(BJ)": 2.08}, "products": {"r²SCAN+rVV10": 1.63, "r²SCAN": 1.76, "rev-vdW-DF2": 1.76, "PBE0-D3(BJ)": 1.47}}, "barrier_eV": {"r²SCAN+rVV10": 1.45, "r²SCAN": 1.46, "rev-vdW-DF2": 1.43, "PBE0-D3(BJ)": 1.44}, "r²SCAN+rVV10": {"zero-point_energies_to_add_eV": {"before the top": 0.21, "top": 0.15, "products": 0.25}, "top's_imaginary_wavenumber_with_the_rest_of_the_film_held_per_cm": 491, "bare_film": {"M's_neighbours_Å": "O 1.93, O 2.00, O 2.11, O 2.12, O 2.28, O 2.43, O 2.58", "X's_neighbours_Å": "Al 1.77, Hf 2.00, Hf 2.23", "angles_at_X_from_M_degrees": [103, 121], "distances_Å": {"M–X": 2.0}, "Bader_charges": {"M": 2.61, "X": -1.42}, "gap_at_Γ_eV": {"r²SCAN+rVV10": 4.63, "PBE0-D3(BJ)": 6.57}}, "before the top": {"distances_Å": {"M–X": 1.99, "M–Y": 3.42, "Y–H": 0.75, "X–H": 2.67}, "Bader_charges": {"M": 2.61, "X": -1.42, "Y": -0.02, "H": -0.02}, "Y's_neighbours_Å": "H 0.75, Al 2.05", "gap_at_Γ_eV": {"r²SCAN+rVV10": 4.65, "PBE0-D3(BJ)": 6.61}}, "top": {"distances_Å": {"M–X": 2.15, "M–Y": 2.07, "Y–H": 1.16, "X–H": 1.12}, "Bader_charges": {"M": 2.6, "X": -1.39, "Y": -0.54, "H": 0.5}, "gap_at_Γ_eV": {"r²SCAN+rVV10": 3.88, "PBE0-D3(BJ)": 5.64}}, "products": {"distances_Å": {"M–X": 2.29, "M–Y": 1.83, "Y–H": 3.24, "X–H": 0.98}, "Bader_charges": {"M": 2.5, "X": -1.41, "Y": -0.5, "H": 0.63}, "Y's_neighbours_Å": "Hf 1.83", "gap_at_Γ_eV": {"r²SCAN+rVV10": 3.71, "PBE0-D3(BJ)": 5.42}}, "atoms_about_M_at_the_top_Å": "Hf(M) 0.00 0.00 0.00; O 1.12 -1.19 -1.01; H(Y) 1.37 -0.95 1.23; H(H) 1.76 0.14 1.18; O -1.50 1.51 0.22; O(X) 1.60 1.19 0.81; O -0.31 0.15 2.14; O -2.08 -0.89 0.52; O -1.35 -0.29 -1.99; O 0.36 1.80 -1.61; Al 0.89 -1.11 3.08; Hf 0.42 2.12 2.65; Al 3.08 1.68 -0.10; O -0.03 3.48 1.14; O 1.62 0.63 3.46; O 2.35 3.31 -0.56; O 4.18 0.23 -0.08; O 2.34 -2.22 2.78; O 4.21 2.26 1.22; O 4.14 -0.09 2.73", "rates": {"25 °C": {"log10_prefactor_per_s": 13.6, "log10_rate_once_there_per_s": -11.0, "log10_rate_at_1_bar_per_s": -32.6, "its_range_over_the_methods": [-34.5, -30.3], "free_energy_of_reaction_eV": 2.18}, "400 °C": {"log10_prefactor_per_s": 13.1, "log10_rate_once_there_per_s": 2.2, "log10_rate_at_1_bar_per_s": -11.0, "its_range_over_the_methods": [-11.8, -10.0], "free_energy_of_reaction_eV": 2.68}, "900 °C": {"log10_prefactor_per_s": 12.9, "log10_rate_once_there_per_s": 6.6, "log10_rate_at_1_bar_per_s": -3.7, "its_range_over_the_methods": [-4.2, -3.1], "free_energy_of_reaction_eV": 3.34}}}}, {"cell": 1, "atoms_M_and_X": [40, 96], "chosen_for": "low products", "outcome": "The path has one saddle. With the rest of the film held, the reacting atoms have no unstable vibration at the top, so their softest stands in for it, and any rate is rougher. The products' lowest form is 1.03 eV under the path's own end. M and X stay bonded in the products.", "over_the_free_gas_and_the_bare_film_eV": {"before the top": {"r²SCAN+rVV10": 0.54, "r²SCAN": 0.66, "rev-vdW-DF2": 0.68, "PBE0-D3(BJ)": 0.44}, "top": {"r²SCAN+rVV10": 1.58, "r²SCAN": 1.71, "rev-vdW-DF2": 1.66, "PBE0-D3(BJ)": 1.44}, "products": {"r²SCAN+rVV10": 0.52, "r²SCAN": 0.64, "rev-vdW-DF2": 0.74, "PBE0-D3(BJ)": 0.25}}, "barrier_eV": {"r²SCAN+rVV10": 1.04, "r²SCAN": 1.05, "rev-vdW-DF2": 0.98, "PBE0-D3(BJ)": 1.01}, "r²SCAN+rVV10": {"zero-point_energies_to_add_eV": {"before the top": 0.15, "top": 0.2, "products": 0.25}, "bare_film": {"M's_neighbours_Å": "O 2.04, O 2.07, O 2.16, O 2.16, O 2.16, O 2.22, O 2.36", "X's_neighbours_Å": "Al 1.79, Al 1.81, Hf 2.07", "angles_at_X_from_M_degrees": [103, 104], "distances_Å": {"M–X": 2.07}, "Bader_charges": {"M": 2.62, "X": -1.53}, "gap_at_Γ_eV": {"r²SCAN+rVV10": 4.63, "PBE0-D3(BJ)": 6.57}}, "before the top": {"distances_Å": {"M–X": 2.07, "M–Y": 2.88, "Y–H": 0.74, "X–H": 2.22}, "Bader_charges": {"M": 2.62, "X": -1.53, "Y": -0.03, "H": 0.0}, "Y's_neighbours_Å": "H 0.74", "gap_at_Γ_eV": {"r²SCAN+rVV10": 4.71, "PBE0-D3(BJ)": 6.67}}, "top": {"distances_Å": {"M–X": 2.31, "M–Y": 1.88, "Y–H": 1.53, "X–H": 1.0}, "Bader_charges": {"M": 2.5, "X": -1.48, "Y": -0.51, "H": 0.62}, "gap_at_Γ_eV": {"r²SCAN+rVV10": 4.06, "PBE0-D3(BJ)": 5.8}}, "products": {"distances_Å": {"M–X": 2.08, "M–Y": 1.89, "Y–H": 2.51, "X–H": 0.99}, "Bader_charges": {"M": 2.55, "X": -1.42, "Y": -0.62, "H": 0.65}, "Y's_neighbours_Å": "Hf 1.89, Al 2.05", "other_bonds_changed": {"made": {"Al–O": 2}, "parted": {"Al–O": 5, "Al–O(X)": 1, "Hf(M)–O": 2}}, "gap_at_Γ_eV": {"r²SCAN+rVV10": 4.39, "PBE0-D3(BJ)": 6.26}}, "atoms_about_M_at_the_top_Å": "Hf(M) 0.00 0.00 0.00; H(Y) -0.99 1.55 0.41; O 1.66 0.82 0.80; O -1.17 -1.72 -0.57; O -0.69 0.03 2.08; O 1.05 -1.62 1.07; O 0.90 1.32 -1.56; O(X) -1.68 0.55 -1.49; H(H) -1.79 1.33 -0.87; O 2.03 -1.06 -1.45; Al -2.81 -0.93 -1.00; Al -0.59 1.44 -2.76; O 0.40 3.42 0.75; O -0.85 3.02 -2.09; Hf 0.09 2.67 2.72; O -3.35 1.04 1.96; O -2.97 -1.50 -2.68; Al -0.71 4.21 -0.78; O -4.44 0.03 -1.22; O -2.44 3.99 -0.19; O -1.74 2.02 -4.04", "rates": {"25 °C": {"log10_prefactor_per_s": 11.5, "log10_rate_once_there_per_s": -6.0, "log10_rate_at_1_bar_per_s": -22.7, "its_range_over_the_methods": [-25.0, -20.4], "free_energy_of_reaction_eV": 1.07}, "400 °C": {"log10_prefactor_per_s": 11.8, "log10_rate_once_there_per_s": 4.0, "log10_rate_at_1_bar_per_s": -6.6, "its_range_over_the_methods": [-7.6, -5.6], "free_energy_of_reaction_eV": 1.57}, "900 °C": {"log10_prefactor_per_s": 11.7, "log10_rate_once_there_per_s": 7.3, "log10_rate_at_1_bar_per_s": -1.2, "its_range_over_the_methods": [-1.8, -0.6], "free_energy_of_reaction_eV": 2.24}}}, "doubts": ["Some of these results are doubtful; see the notes after them."], "notes_on_the_results": {"doubts": ["The path's own end is only 0.01 eV under its top, so the way on to the products' lowest form may pass higher."]}}, {"cell": 2, "atoms_M_and_X": [39, 49], "chosen_for": "a low top", "outcome": "The path has one saddle. The barrier counts from another minimum of the molecule's, which lies 0.02 eV under the path's start. The molecule rests on another atom than M, and the barrier includes its move from there, where it may split more easily. With the rest of the film held, the reacting atoms have no unstable vibration at the top, so their softest stands in for it, and any rate is rougher. M and X stay bonded in the products.", "over_the_free_gas_and_the_bare_film_eV": {"before the top": {"r²SCAN+rVV10": 0.77, "r²SCAN": 0.88, "rev-vdW-DF2": 0.93, "PBE0-D3(BJ)": 0.65}, "top": {"r²SCAN+rVV10": 1.3, "r²SCAN": 1.43, "rev-vdW-DF2": 1.34, "PBE0-D3(BJ)": 1.19}, "products": {"r²SCAN+rVV10": 0.97, "r²SCAN": 1.1, "rev-vdW-DF2": 1.04, "PBE0-D3(BJ)": 0.88}}, "barrier_eV": {"r²SCAN+rVV10": 0.53, "r²SCAN": 0.54, "rev-vdW-DF2": 0.41, "PBE0-D3(BJ)": 0.54}, "r²SCAN+rVV10": {"zero-point_energies_to_add_eV": {"before the top": 0.2, "top": 0.22, "products": 0.28}, "bare_film": {"M's_neighbours_Å": "O 1.94, O 2.09, O 2.12, O 2.16, O 2.17, O 2.25", "X's_neighbours_Å": "Al 1.84, Al 1.88, Hf 2.09", "angles_at_X_from_M_degrees": [99, 111], "distances_Å": {"M–X": 2.09}, "Bader_charges": {"M": 2.68, "X": -1.54}, "gap_at_Γ_eV": {"r²SCAN+rVV10": 4.72, "PBE0-D3(BJ)": 6.58}}, "before the top": {"distances_Å": {"M–X": 2.09, "M–Y": 3.19, "Y–H": 0.75, "X–H": 1.87}, "Bader_charges": {"M": 2.68, "X": -1.53, "Y": -0.03, "H": 0.01}, "Y's_neighbours_Å": "H 0.75, Hf 2.20", "gap_at_Γ_eV": {"r²SCAN+rVV10": 4.71, "PBE0-D3(BJ)": 6.55}}, "top": {"distances_Å": {"M–X": 2.27, "M–Y": 2.83, "Y–H": 1.22, "X–H": 1.03}, "Bader_charges": {"M": 2.66, "X": -1.49, "Y": -0.67, "H": 0.58}, "other_bonds_changed": {"made": {"Al–H(Y)": 1, "Al–O": 1}}, "gap_at_Γ_eV": {"r²SCAN+rVV10": 4.46, "PBE0-D3(BJ)": 6.25}}, "products": {"distances_Å": {"M–X": 2.32, "M–Y": 2.1, "Y–H": 1.92, "X–H": 0.97}, "Bader_charges": {"M": 2.63, "X": -1.46, "Y": -0.71, "H": 0.62}, "Y's_neighbours_Å": "Al 1.60, Hf 2.10", "other_bonds_changed": {"made": {"Al–H(Y)": 1, "Al–O": 1}, "parted": {"Al–O": 1}}, "gap_at_Γ_eV": {"r²SCAN+rVV10": 4.77, "PBE0-D3(BJ)": 6.65}}, "atoms_about_M_at_the_top_Å": "Hf(M) 0.00 0.00 0.00; O 1.42 1.32 0.07; O 0.86 -1.08 -1.54; O 1.00 -0.96 1.65; O -1.94 -0.87 -0.63; O -1.06 1.30 -1.51; O(X) -1.70 1.18 0.93; H(H) -1.24 1.17 1.86; O -0.30 -2.54 0.33; H(Y) -0.52 0.66 2.70; Al -2.13 2.47 -0.43; Al -0.80 -0.88 3.12; O -2.31 -1.12 2.18; Al -3.26 0.07 0.90; Al 2.28 -0.29 2.74; O -0.69 3.66 -0.04; O -3.53 1.08 -0.90; O 1.42 -0.88 4.20; O 0.61 1.55 4.39; O -3.29 3.39 0.72; O -4.19 1.14 2.08; O -1.25 -0.64 4.83; Al -3.41 2.58 2.92; O -2.10 3.81 2.94; O -2.56 1.82 4.32; Al 0.22 0.22 5.43", "rates": {"25 °C": {"log10_prefactor_per_s": 12.0, "log10_rate_once_there_per_s": 3.2, "log10_rate_at_1_bar_per_s": -18.4, "its_range_over_the_methods": [-20.6, -16.6], "free_energy_of_reaction_eV": 1.56}, "400 °C": {"log10_prefactor_per_s": 12.1, "log10_rate_once_there_per_s": 8.2, "log10_rate_at_1_bar_per_s": -4.9, "its_range_over_the_methods": [-5.9, -4.1], "free_energy_of_reaction_eV": 2.06}, "900 °C": {"log10_prefactor_per_s": 12.0, "log10_rate_once_there_per_s": 9.7, "log10_rate_at_1_bar_per_s": -0.4, "its_range_over_the_methods": [-1.0, 0.0], "free_energy_of_reaction_eV": 2.73}}}}, {"cell": 3, "atoms_M_and_X": [32, 61], "chosen_for": "being typical", "outcome": "The path has one saddle. The barrier counts from another minimum of the molecule's, which lies 0.05 eV under the path's start. M and X stay bonded in the products.", "over_the_free_gas_and_the_bare_film_eV": {"before the top": {"r²SCAN+rVV10": 1.43, "r²SCAN": 1.53, "rev-vdW-DF2": 1.63, "PBE0-D3(BJ)": 1.22}, "top": {"r²SCAN+rVV10": 2.4, "r²SCAN": 2.49, "rev-vdW-DF2": 2.57, "PBE0-D3(BJ)": 2.16}, "products": {"r²SCAN+rVV10": 1.94, "r²SCAN": 2.04, "rev-vdW-DF2": 2.11, "PBE0-D3(BJ)": 1.66}}, "barrier_eV": {"r²SCAN+rVV10": 0.97, "r²SCAN": 0.97, "rev-vdW-DF2": 0.94, "PBE0-D3(BJ)": 0.93}, "r²SCAN+rVV10": {"zero-point_energies_to_add_eV": {"before the top": 0.25, "top": 0.19, "products": 0.27}, "top's_imaginary_wavenumber_with_the_rest_of_the_film_held_per_cm": 263, "bare_film": {"M's_neighbours_Å": "O 2.02, O 2.11, O 2.16, O 2.17, O 2.18, O 2.30, O 2.49, O 2.54", "X's_neighbours_Å": "Al 1.77, Al 1.83, Hf 2.11", "angles_at_X_from_M_degrees": [106, 113], "distances_Å": {"M–X": 2.11}, "Bader_charges": {"M": 2.68, "X": -1.54}, "gap_at_Γ_eV": {"r²SCAN+rVV10": 4.47, "PBE0-D3(BJ)": 6.43}}, "before the top": {"distances_Å": {"M–X": 2.11, "M–Y": 2.13, "Y–H": 0.77, "X–H": 2.98}, "Bader_charges": {"M": 2.64, "X": -1.55, "Y": 0.15, "H": -0.16}, "Y's_neighbours_Å": "H 0.77, Hf 2.13", "other_bonds_changed": {"parted": {"Al–O": 1, "Hf(M)–O": 1}}, "gap_at_Γ_eV": {"r²SCAN+rVV10": 4.5, "PBE0-D3(BJ)": 6.4}}, "top": {"distances_Å": {"M–X": 2.35, "M–Y": 1.9, "Y–H": 1.09, "X–H": 1.13}, "Bader_charges": {"M": 2.59, "X": -1.48, "Y": -0.47, "H": 0.49}, "other_bonds_changed": {"made": {"Hf–H(Y)": 1}, "parted": {"Hf(M)–O": 1}}, "gap_at_Γ_eV": {"r²SCAN+rVV10": 4.27, "PBE0-D3(BJ)": 6.07}}, "products": {"distances_Å": {"M–X": 2.29, "M–Y": 1.84, "Y–H": 2.14, "X–H": 1.03}, "Bader_charges": {"M": 2.59, "X": -1.5, "Y": -0.53, "H": 0.64}, "Y's_neighbours_Å": "Hf 1.84, Hf 1.90", "other_bonds_changed": {"made": {"Hf–H(Y)": 1}, "parted": {"Hf–O": 1, "Hf(M)–O": 1}}, "gap_at_Γ_eV": {"r²SCAN+rVV10": 4.02, "PBE0-D3(BJ)": 5.78}}, "atoms_about_M_at_the_top_Å": "Hf(M) 0.00 0.00 0.00; H(Y) -0.68 -1.76 0.26; O -0.69 1.78 0.58; H(H) 0.23 -1.81 0.86; O -1.76 0.21 -1.07; O 0.90 1.04 -1.55; O -0.60 -0.36 2.12; O 1.71 1.03 1.00; O(X) 1.34 -1.66 0.98; O 1.08 -1.73 -1.54; Al 2.40 -0.52 1.91; O -2.79 -1.48 0.80; Al 1.67 -3.10 -0.27; O -2.09 -2.66 -1.61; O 0.04 -3.81 0.19; Hf -2.10 -3.25 0.28; O 3.85 -0.17 0.75; O -1.31 -3.25 2.23; O 3.41 -2.85 -0.35; Al 0.36 -4.02 2.09; O 3.23 -1.73 2.88; O 2.05 -4.21 1.53", "rates": {"25 °C": {"log10_prefactor_per_s": 13.6, "log10_rate_once_there_per_s": -2.9, "log10_rate_at_1_bar_per_s": -36.4, "its_range_over_the_methods": [-39.3, -32.3], "free_energy_of_reaction_eV": 2.52}, "400 °C": {"log10_prefactor_per_s": 13.1, "log10_rate_once_there_per_s": 5.8, "log10_rate_at_1_bar_per_s": -12.8, "its_range_over_the_methods": [-14.1, -11.0], "free_energy_of_reaction_eV": 3.05}, "900 °C": {"log10_prefactor_per_s": 12.9, "log10_rate_once_there_per_s": 8.7, "log10_rate_at_1_bar_per_s": -4.8, "its_range_over_the_methods": [-5.6, -3.8], "free_energy_of_reaction_eV": 3.77}}}}], "run_times": ["r²SCAN+rVV10 relaxation of the film alone, in VASP, 3 runs (112 atoms): 220 to 332 s each on 16 vCPUs (AMD EPYC).", "a search for the reaction's paths with the learned potential PET-MAD and D3(BJ), 3 runs (114 atoms): 4,035 to 4,310 s each on 8 vCPUs (Intel Xeon).", "r²SCAN+rVV10 search for the saddle and its two sides, in VASP, with the learned potential PET-MAD choosing the steps, 6 runs (114 atoms): 1,038 to 2,416 s each on 16 vCPUs (AMD EPYC).", "r²SCAN+rVV10 relaxation of the products, in VASP, with the learned potential PET-MAD choosing the steps, 6 runs (114 atoms): 226 to 392 s each on 16 vCPUs (AMD EPYC).", "single points in r²SCAN+rVV10, then rev-vdW-DF2, then r²SCAN, then PBE0-D3(BJ), in VASP, 22 runs (2 to 114 atoms): 162 to 5,191 s each on 16 vCPUs (AMD EPYC, Intel Xeon).", "r²SCAN+rVV10 vibrations of the reacting atoms, by finite differences, in VASP, 24 runs (112 to 114 atoms): 554 to 2,097 s each on 16 vCPUs (AMD EPYC, Intel Xeon).", "r²SCAN+rVV10 single points with no spin, opposed spins and as a triplet, in VASP, 12 runs (114 atoms): 716 to 2,991 s each on 16 vCPUs (AMD EPYC, Intel Xeon).", "r²SCAN+rVV10 relaxation of the film once the gas is taken out, in VASP, with the learned potential PET-MAD choosing the steps, 6 runs (112 atoms): 320 to 593 s each on 16 vCPUs (AMD EPYC, Intel Xeon).", "r²SCAN+rVV10 relaxation and vibrations of the free gas, in VASP (2 atoms): 198 s on 16 vCPUs (AMD EPYC)."]}